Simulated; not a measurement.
{"formula": "Ca2Pd4Ga3Ge", "space_group": "P-4m2", "property": "relaxed structure and formation energy", "method": {"name": "r²SCAN", "program": "dft", "known_error": "On alloys and other crystals with few anions or none in our tests, it missed measured formation enthalpies by 0.05 eV per atom and volumes by 1.5% on average. Its competing phases and elements may have used any of our builds. Put on one zero, their energies agreed within 0.13 meV per atom in nine of ten, but about one magnetic run in fifty ended in another state."}, "notes": ["A learned potential took the relaxation's first steps, and DFT finished it. No distortion of lower symmetry was looked for, except any that an order of spins or orbitals brings, so the crystal may be unstable against one.", "The hull is built from a list of measured and predicted phases of these elements, in the same method. Most of those were relaxed by a learned potential and then loosely by DFT, which in a few left the potential's cell as it was.", "In our tests the cohesive energies of 22 transition metals missed by 0.4 eV per atom on average, and a compound carries its elements' errors in proportion.", "The states at the Fermi level are averaged over about 0.1 eV.", "A label such as Pd1 counts that element's sites, in the structure's order.", "Our list of phases has no other structure of this formula, so none was compared."], "structure": {"cell": {"a": 4.254, "c": 10.377}, "sites": [["Ca", "2g", 0, 0.5, 0.2538], ["Pd", "1a", 0, 0, 0], ["Pd", "1b", 0.5, 0.5, 0], ["Pd", "2g", 0, 0.5, 0.6327], ["Ga", "1c", 0.5, 0.5, 0.5], ["Ga", "2g", 0, 0.5, 0.8714], ["Ge", "1d", 0, 0, 0.5]], "relaxed_in": "r²SCAN", "before_relaxation": {"source": "a calculated one from the Alexandria database", "space_group": "P-4m2", "cell": {"a": 4.379, "c": 10.122}, "sites": [["Ca", "2g", 0, 0.5, 0.2492], ["Pd", "1a", 0, 0, 0], ["Pd", "1b", 0.5, 0.5, 0], ["Pd", "2g", 0, 0.5, 0.6299], ["Ga", "1c", 0.5, 0.5, 0.5], ["Ga", "2g", 0, 0.5, 0.8753], ["Ge", "1d", 0, 0, 0.5]]}}, "values": {"formation_energy_eV_per_atom": -0.737, "energy_above_hull_meV_per_atom": 44, "cohesive_energy_eV_per_atom": 4.03, "band_gap_eV": 0.0, "states_at_fermi_level_per_eV_per_atom": 0.53, "unenhanced_sommerfeld_coefficient_mJ_per_K2_per_mol_of_atoms": 1.25, "density_g_per_cm3": 6.97, "volume_Å3_per_atom": 18.78, "magnetic_order": "none", "dimensions_of_bonding": 3, "is_polar": false, "nearest_neighbours_Å": {"Pd–Ga": 2.48, "Pd–Ge": 2.53, "Ca–Pd": 3.23}, "neighbours": {"Ca": "8 Pd (4 at 3.23 and 4 at 3.39 Å), 6 Ga (4 at 3.28 and 2 at 3.32 Å) and 2 Ge at 3.32 Å", "Pd1 and Pd2": "4 Ga at 2.51 Å, 4 Pd at 3.01 Å and 4 Ca at 3.39 Å [distorted cuboctahedron]", "Pd3": "3 Ga (1 at 2.48 and 2 at 2.53 Å), 2 Ge at 2.53 Å and 4 Ca at 3.23 Å", "Ga1": "4 Pd at 2.53 Å, 4 Ge at 3.01 Å and 4 Ca at 3.32 Å [distorted cuboctahedron]", "Ga2": "5 Pd (1 at 2.48 and 4 at 2.51 Å) and 4 Ca at 3.28 Å", "Ge": "4 Pd at 2.53 Å, 4 Ga at 3.01 Å and 4 Ca at 3.32 Å [distorted cuboctahedron]"}, "lowest_mixture_of_other_formulas": [{"formula": "CaPd3Ga2", "space_group": "Imma", "share_of_atoms": 0.667, "formation_energy_eV_per_atom": -0.818, "structure_is_from": "our own calculations"}, {"formula": "Ca2PdGe3", "space_group": "P6/mmm", "share_of_atoms": 0.2, "formation_energy_eV_per_atom": -0.746}, {"formula": "CaPdGa3", "space_group": "Cmcm", "share_of_atoms": 0.111, "formation_energy_eV_per_atom": -0.653, "structure_is_by_analogy": true}, {"formula": "PdGa", "space_group": "P2_13", "share_of_atoms": 0.022, "formation_energy_eV_per_atom": -0.656, "structure_is_from": "the Materials Project"}], "energy_above_that_mixture_meV_per_atom": 44}, "notes_on_the_results": {"notes": ["The formation energy is relative to fcc Ca, fcc Pd (ferromagnetic in r²SCAN, unlike the real metal; the moments lower that metal by about 10 meV per Pd atom), α-Ga and diamond Ge.", "No lower state came from starting with parallel or opposed spins."]}, "run_times": {"relaxation_and_ground_state": ["The learned potential PET-MAD, first guess at the structure, which DFT may not use (10 atoms): 14 s on 4 vCPUs (AMD EPYC).", "r²SCAN single point, 12 runs (10 atoms): from 14 s (196 k-points, light settings) to 42 s (192 k-points, spin-polarised, light settings) on 4 vCPUs (AMD EPYC), summing to 5.1 min.", "r²SCAN single point, 2 runs (20 atoms, spin-polarised, light settings): 15 s (98 k-points) and 26 s (128 k-points) on 16 vCPUs (AMD EPYC).", "r²SCAN relaxation (10 atoms, 196 k-points, 6 steps): 40 s on 4 vCPUs (AMD EPYC).", "r²SCAN relaxation (10 atoms, 486 k-points, 5 steps): 21 s on 16 vCPUs (AMD EPYC).", "r²SCAN single point with band energies (10 atoms, 256 k-points, bands at 126 k-points): 17 s on 16 vCPUs (AMD EPYC).", "Together these used 45 vCPU-minutes."]}}